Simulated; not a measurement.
{"formula": "KPb", "space_group": "I4_1/acd", "property": "band gap", "method": {"name": "HSE06, without phonons or spin–orbit coupling, but for the values that name the coupling", "program": "dft", "known_error": "In our tests on 27 semiconductors to which it gave under 1 eV, HSE06 missed the measured gap by 0.2 eV on average."}, "notes": ["HSE06's band edges were sought on its k-mesh, at points where the ground state's bands lie at or near their edges, and where its own levels pointed to a narrower gap. So a place that symmetry doesn't fix is usually taken from those bands, and is only rough.", "The change that spin–orbit coupling makes to the gap is from HSE06 made self-consistent with it.", "Coordinates of k are in the reciprocal axes of the conventional cell."], "structure": {"origin_choice": 2, "cell": {"a": 11.614, "c": 19.024}, "sites": [["K", "16e", 0.1315, 0, 0.25], ["K", "16f", 0.1234, 0.3734, 0.125], ["Pb", "32g", 0.063, 0.1317, 0.4332]], "relaxed_in": "r²SCAN", "starting_structure": "a measured one from the Crystallography Open Database"}, "values": {"band_gap_eV": 0.76, "gap_type": "indirect", "valence_top_at": "Γ", "conduction_bottom_at": "near k = (0.47, 0.47, 0)", "least_direct_gap_eV": 0.99, "least_direct_gap_at": "zone-boundary point k = (0, 0, 1)", "band_gap_with_spin_orbit_eV": 0.76, "least_direct_gap_with_spin_orbit_eV": 0.89}, "ground_state": {"method": "r²SCAN", "program": "dft", "energy_above_hull_meV_per_atom": 0, "band_gap_eV": 0.71, "band_gap_with_spin_orbit_eV": 0.69, "magnetic_order": "none"}, "run_times": {"this_property": ["HSE06 single point with band energies, 2 runs (32 atoms): 24 s (4 k-points, bands at 1 k-point) and 69 s (9 k-points, bands at 8 k-points) on 32 vCPUs (AMD EPYC).", "HSE06+SOC single point with band energies (32 atoms, 4 k-points, bands at 1 k-point): 2.0 min on 32 vCPUs (AMD EPYC).", "Together these used 1.9 vCPU-hours."]}}